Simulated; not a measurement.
{"formula": "SmUO4", "space_group": "R-3m", "property": "effective masses", "method": {"name": "r²SCAN+U without spin–orbit coupling or phonons, as the bare bands' conductivity masses, averaged over each edge's carriers at 300 K", "program": "Our DFT code and BoltzTraP2 26.3.1"}, "notes": ["A carrier's mass is the harmonic mean over directions.", "The distance to the next band is the least at one k-point, among the states within 0.1 eV of the edge.", "The masses are averaged over magnetic domains.", "Real 4f levels, which are left out, can lie within the gap, and then take the place of a band edge.", "The moments are held in their order, which a real crystal may have lost at 300 K. Another order, even of nearly the same energy, can halve or double a heavy mass.", "Values are capped at 50 mₑ. A heavier mass is only rough, and the interpolation's noise can make it far too light.", "These masses can depend strongly on the U, and with the same U two codes differed by a quarter in one of our tests. Real carriers in such a crystal may hop as small polarons, which are left out.", "In reality an actinide's 5f bands are much changed by spin–orbit coupling and by correlation, which are left out, so the figures for any edge that is made of them are only a rough guide.", "The remaining notes are on the crystal's structure and ground state.", "Sm is calculated as trivalent, with its 4f electrons held in the core, so their moment and levels are left out. Its PAW file is pslibrary's, regenerated with an added f projector that was set by agreement with VASP.", "Sm's empty 4f level may really lie below the conduction band, and narrow the gap.", "The ground state's moments on uranium are the spins alone, without the orbital moments that spin–orbit coupling brings. The real moments on uranium, and their order, may be quite different, or they may vanish.", "An order of f orbitals can distort a crystal far more here than it really does.", "The ground state's band edges weren't searched for again with spin–orbit coupling, so its gap with that may be too wide. VASP's runs for spin–orbit coupling didn't start from the ground state's filling of the orbitals, and with a U they may have ended in others.", "In our tests on UO₂, CeO₂ and CeF₃, the gap in r²SCAN+U was about 1 to 3 eV too narrow (against the measured gaps in Chen and Kaltsoyannis, J. Phys. Chem. C 126, 11426, 2022; Lukens et al., Chemical Science, 2023; and Itoh et al., Journal of Luminescence, 2009).", "With spin–orbit coupling a gap in r²SCAN+U is usually too narrow, so it needn't be nearer the real one than the gap without.", "The ground state's values with spin–orbit coupling are our DFT code's without it, plus the changes that VASP finds in r²SCAN+U, since our DFT code can't add it with our PAW files that hold 4f electrons in the core.", "r²SCAN+U can choose the wrong magnetic order, or give one to a crystal that really has none."], "caution": "Some of these results are doubtful; see the notes after them.", "values": {"electron_mass_mₑ": 14, "electron_masses_by_direction_mₑ": {"in the ab plane": 10, "along c": "over 50"}, "electron_density_of_states_mass_mₑ": 15, "effective_density_of_conduction_states_at_300_K_per_cm3": 1.5e+21, "distance_to_the_next_conduction_band_of_its_spin_eV": 0.02, "hole_mass_mₑ": 5.2, "hole_masses_by_direction_mₑ": {"in the ab plane": 3.5, "along c": "over 50"}, "hole_density_of_states_mass_mₑ": 7.6, "effective_density_of_valence_states_at_300_K_per_cm3": 5.3e+20, "distance_to_the_next_valence_band_of_its_spin_eV": 1.68}, "structure": {"cell": {"a": 3.898, "c": 18.21}, "sites": [["Sm", "3a", 0, 0, 0], ["U", "3b", 0, 0, 0.5], ["O", "6c", 0, 0, 0.133], ["O", "6c", 0, 0, 0.3828]], "relaxed_in": "r²SCAN+U (U = 1 eV on uranium)", "starting_structure": "a calculated one from the Alexandria database"}, "ground_state": {"method": "r²SCAN+U", "program": "our DFT code", "energy_above_hull_meV_per_atom": 0, "magnetic_order_without_4f_moments": "antiferromagnetic"}, "notes_on_the_results": {"notes": ["Electrons: 10.0 mₑ in the ab plane and 68 along c, with a harmonic mean of 14.0. Their density-of-states mass, with all bands and valleys, is 15.3 mₑ. At the edge's own wavevector, the next band of its spin lies 0.20 eV higher. Among the states within 0.1 eV of the edge, that vertical distance falls to about 0.02 eV.", "Holes: 3.48 mₑ in the ab plane and 270 along c, with a harmonic mean of 5.19. Their density-of-states mass, with all bands and valleys, is 7.60 mₑ. At the edge's own wavevector, the next band of its spin lies 2.11 eV lower. Among the states within 0.1 eV of the edge, that vertical distance falls to about 1.68 eV.", "The gap of these bands, 1.43 eV, is well under HSE06's, 2.74, so their edges may be other states than the real ones, or have other shapes.", "The magnetic cell is twice as large as the crystal's primitive cell. That folds the bands, so the next band can be the same one, brought from another wavevector.", "The remaining notes are on the crystal's structure and ground state.", "Learned potentials relaxed some other structures of this formula and put them higher, and DFT didn't calculate them, so one may still be lower.", "An order of the f orbitals strains the crystal by up to 1.8% and shifts atoms by up to 0.02 Å, which is averaged out in the structure that is given."], "on_the_method": {"known_error": "We have no test on magnets or on bands as narrow as its electrons' and holes', whose masses depend strongly on the functional and the U, and whose real carriers often hop as small polarons."}}, "run_times": {"this_property": ["Our DFT code, r²SCAN+U single point with band energies, 5 runs (12 atoms, 256 k-points, spin-polarised): from 37 s (bands at 320 k-points) to 57 s (bands at 302 k-points) on 16 vCPUs, summing to 4.0 min.", "BoltzTraP2, band interpolation and Boltzmann transport (12 atoms, 10 bands, 471 irreducible k-points): 15 s on 4 vCPUs (Intel Xeon).", "Together these used 66 vCPU-minutes."]}}